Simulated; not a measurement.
{"formula": "K2AgAsO4", "space_group": "I-4", "property": "relaxed structure and formation energy", "method": {"name": "r²SCAN", "program": "dft", "known_error": "On oxides and halides in our tests, it missed measured formation enthalpies by 0.07 eV per atom and volumes by 1% on average. Its competing phases and elements may have used any of our builds. Put on one zero, their energies agreed within 0.13 meV per atom in nine of ten, but about one magnetic run in fifty ended in another state."}, "notes": ["A learned potential took the relaxation's first steps, and DFT finished it. No distortion of lower symmetry was looked for, except any that an order of spins or orbitals brings, so the crystal may be unstable against one.", "The hull is built from a list of measured and predicted phases of these elements, in the same method. Most of those were relaxed by a learned potential and then loosely by DFT, which in a few left the potential's cell as it was.", "In our tests the cohesive energies of 22 transition metals missed by 0.4 eV per atom on average, and a compound carries its elements' errors in proportion.", "A label such as K1 counts that element's sites, in the structure's order.", "The formation energy is relative to bcc K, fcc Ag, black As (not its usual form) and O₂ molecules.", "Our list of phases has no other structure of this formula, so none was compared.", "r²SCAN puts Cu's and Ag's filled d levels too high, so such a compound's gap is typically 0.8 to 1.5 eV too narrow, and can close."], "values": {"formation_energy_eV_per_atom": -1.491, "energy_above_hull_meV_per_atom": 23, "cohesive_energy_eV_per_atom": 3.84, "band_gap_eV": 2.09, "gap_is_direct": false, "least_direct_gap_eV": 2.28, "density_g_per_cm3": 4.01, "volume_Å3_per_atom": 16.83, "magnetic_order": "none", "dimensions_of_bonding": 3, "is_polar": false, "nearest_neighbours_Å": {"As–O": 1.7, "Ag–O": 2.32, "K–O": 2.6}, "neighbours": {"K1": "4 O at 2.60 Å [KO₄, with angles of 95 and 144°; 4 more O at 3.49 Å]", "K2": "8 O (4 at 2.91 and 4 at 3.14 Å) [distorted KO₈ triangular dodecahedron]", "Ag": "4 O at 2.32 Å [AgO₄, with angles of 97 and 140°]", "As": "4 O at 1.70 Å [AsO₄ tetrahedron]", "O": "1 As at 1.70 Å, 1 Ag at 2.32 Å and 3 K (1 at 2.60, 1 at 2.91 and 1 at 3.14 Å)"}, "shortest_distances_of_other_pairs_Å": {"K–Ag": 3.51, "K–As": 3.51, "K–K": 3.56}, "lowest_mixture_of_other_formulas": [{"formula": "K4As2O7", "space_group": "C2/c", "share_of_atoms": 0.812, "formation_energy_eV_per_atom": -1.829, "structure_is_by_analogy": true}, {"formula": "Ag2O", "space_group": "Pn-3m", "share_of_atoms": 0.188, "formation_energy_eV_per_atom": -0.148, "structure_is_from": "the Materials Project"}], "energy_above_that_mixture_meV_per_atom": 23}, "structure": {"cell": {"a": 6.193, "c": 7.022}, "sites": [["K", "2a", 0, 0, 0], ["K", "2c", 0, 0.5, 0.25], ["Ag", "2b", 0, 0, 0.5], ["As", "2d", 0, 0.5, 0.75], ["O", "8g", 0.1414, 0.3232, 0.6129]], "relaxed_in": "r²SCAN", "before_relaxation": {"source": "a calculated one from the Alexandria database", "space_group": "I-4", "cell": {"a": 6.282, "c": 7.231}, "sites": [["K", "2a", 0, 0, 0], ["K", "2c", 0, 0.5, 0.25], ["Ag", "2b", 0, 0, 0.5], ["As", "2d", 0, 0.5, 0.75], ["O", "8g", 0.1424, 0.3227, 0.6137]]}}, "notes_on_the_results": {"notes": ["Through its 4 O, Ag shares corners with 4 As. Through its 4 O, As shares corners with 4 Ag. That count leaves out K.", "No moments survive from a start with parallel spins.", "The band gap is indirect, from the zone-boundary point k = (0, 0, 1) to Γ. The least direct gap lies at Γ. Here k is in the reciprocal axes of the conventional cell."]}, "run_times": {"relaxation_and_ground_state": ["The learned potential PET-MAD, first guess at the structure, which DFT may not use (8 atoms): 13 s on 4 vCPUs (AMD EPYC).", "r²SCAN single point, 2 runs (8 atoms): 8 s (288 k-points) and 11 s (4×4×4 k-mesh, spin-polarised) on 4 vCPUs (Intel Xeon).", "r²SCAN relaxation (8 atoms, 4×4×4 k-mesh, 5 steps): 9 s on 4 vCPUs (Intel Xeon).", "r²SCAN single point with band energies, 2 runs (8 atoms, 4×4×4 k-mesh): 5 s (bands at 6 k-points) and 26 s (bands at 73 k-points) on 4 vCPUs (Intel Xeon).", "Together these used 4.8 vCPU-minutes."]}}